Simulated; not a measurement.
{"formula": "BaCaPd4In2", "space_group": "P-6m2", "property": "relaxed structure and formation energy", "method": {"name": "r²SCAN", "program": "dft", "known_error": "On alloys and other crystals with few anions or none in our tests, it missed measured formation enthalpies by 0.05 eV per atom and volumes by 1.5% on average. Its competing phases and elements may have used any of our builds. Put on one zero, their energies agreed within 0.13 meV per atom in nine of ten, but about one magnetic run in fifty ended in another state."}, "notes": ["A learned potential took the relaxation's first steps, and DFT finished it. No distortion of lower symmetry was looked for, except any that an order of spins or orbitals brings, so the crystal may be unstable against one.", "The hull is built from a list of measured and predicted phases of these elements, in the same method. Most of those were relaxed by a learned potential and then loosely by DFT, which in a few left the potential's cell as it was.", "In our tests the cohesive energies of 22 transition metals missed by 0.4 eV per atom on average, and a compound carries its elements' errors in proportion.", "The states at the Fermi level are averaged over about 0.1 eV.", "A label such as Pd1 counts that element's sites, in the structure's order.", "Our list of phases has no other structure of this formula, so none was compared."], "values": {"formation_energy_eV_per_atom": -0.696, "energy_above_hull_meV_per_atom": 26, "cohesive_energy_eV_per_atom": 3.86, "band_gap_eV": 0.0, "states_at_fermi_level_per_eV_per_atom": 0.42, "unenhanced_sommerfeld_coefficient_mJ_per_K2_per_mol_of_atoms": 0.98, "density_g_per_cm3": 7.41, "volume_Å3_per_atom": 23.33, "magnetic_order": "none", "dimensions_of_bonding": 3, "is_polar": false, "nearest_neighbours_Å": {"Pd–In": 2.72, "Ca–Pd": 2.86, "Ba–Pd": 3.37}, "neighbours": {"Ba": "8 Pd (2 at 3.37 and 6 at 3.45 Å) and 6 In at 3.84 Å", "Ca": "8 Pd (2 at 2.86 and 6 at 3.15 Å) and 6 In at 3.52 Å", "Pd1": "3 In at 2.73 Å, 4 Pd (3 at 2.91 and 1 at 3.37 Å), 3 Ca at 3.15 Å and 1 Ba at 3.37 Å", "Pd2": "3 In at 2.72 Å, 1 Ca at 2.86 Å, 3 Pd at 2.91 Å and 3 Ba at 3.45 Å", "In": "6 Pd (3 at 2.72 and 3 at 2.73 Å), 3 Ca at 3.52 Å and 3 Ba at 3.84 Å [distorted icosahedron]"}, "lowest_mixture_of_other_formulas": [{"formula": "BaPd3In2", "space_group": "P6mm", "share_of_atoms": 0.375, "formation_energy_eV_per_atom": -0.707, "structure_is_from": "our own calculations"}, {"formula": "Ca2Pd3In", "space_group": "R-3m", "share_of_atoms": 0.375, "formation_energy_eV_per_atom": -0.752, "structure_is_from": "Alexandria"}, {"formula": "BaPd2In", "space_group": "Pmmn", "share_of_atoms": 0.25, "formation_energy_eV_per_atom": -0.701, "structure_is_from": "OQMD"}], "energy_above_that_mixture_meV_per_atom": 26}, "structure": {"cell": {"a": 4.616, "c": 10.115}, "sites": [["Ba", "1a", 0, 0, 0], ["Ca", "1d", "1/3", "2/3", 0.5], ["Pd", "2g", 0, 0, 0.3334], ["Pd", "2h", "1/3", "2/3", 0.2171], ["In", "2i", "2/3", "1/3", 0.2732]], "relaxed_in": "r²SCAN", "before_relaxation": {"source": "a calculated one from the Open Quantum Materials Database", "space_group": "P-6m2", "cell": {"a": 4.659, "c": 9.825}, "sites": [["Ba", "1a", 0, 0, 0], ["Ca", "1d", "1/3", "2/3", 0.5], ["Pd", "2g", 0, 0, 0.3423], ["Pd", "2h", "1/3", "2/3", 0.2089], ["In", "2i", "2/3", "1/3", 0.2756]]}}, "notes_on_the_results": {"notes": ["The formation energy is relative to bcc Ba, fcc Ca, fcc Pd (ferromagnetic in r²SCAN, unlike the real metal; the moments lower that metal by about 10 meV per Pd atom) and tetragonal In.", "No lower state came from starting with parallel spins."]}, "run_times": {"relaxation_and_ground_state": ["The learned potential PET-MAD, first guess at the structure, which DFT may not use (8 atoms): 10 s on 4 vCPUs (AMD EPYC).", "r²SCAN single point, 5 runs (8 atoms): from 11 s (75 k-points, spin-polarised) to 20 s (605 k-points) on 4 vCPUs (AMD EPYC), summing to 81 s.", "r²SCAN relaxation (8 atoms, 256 k-points, 5 steps): 29 s on 4 vCPUs (AMD EPYC).", "r²SCAN single point with band energies (8 atoms, 324 k-points, bands at 114 k-points): 43 s on 4 vCPUs (AMD EPYC).", "Together these used 11 vCPU-minutes."]}}